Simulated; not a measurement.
{"formula": "Ru2I3Br3", "space_group": "Pm", "property": "optical response and colour of a metal", "method": {"name": "r²SCAN+rVV10", "program": "dft", "known_error": "In our tests on 21 metals, its reflectance near 633 nm missed the measured one by 4 percentage points in the median, but by 19 to 28 in copper, TiN and AuAl₂, and in an earlier test by 38 in VN."}, "notes": ["The spectrum is that of independent particles, without local fields or spin–orbit coupling. The free electrons' damping isn't calculated, but taken as 0.1 eV. The transitions between bands are smeared by 0.1 eV, and their lifetimes, which would smooth peaks and dips, are left out.", "A reflectance is a flat surface's at normal incidence, and the colour is that of its mirror reflection in daylight. They and ε are means over polarisations. The film is free-standing and has that mean ε, and the sunlight is AM1.5G. The sphere is far smaller than the wavelength, and a value for a range is a mean over photon energy.", "Local fields would change ε most for light polarised perpendicular to its chains."], "caution": "Some of these results are doubtful; see the notes after them.", "structure": {"cell": {"a": 6.656, "b": 6.01, "c": 6.795, "beta": 118.68}, "sites": [["Ru", "2c", 0, 0.2755, 0], ["I", "1a", 0.0133, 0, 0.6938], ["I", "1a", 0.3177, 0, 0.3097], ["I", "1b", 0.6612, 0.5, 0.675], ["Br", "1a", 0.7128, 0, 0.0067], ["Br", "1b", 0.3099, 0.5, 0.9981], ["Br", "1b", 0.9828, 0.5, 0.3014]], "relaxed_in": "r²SCAN+rVV10", "starting_structure": "a calculated one from the Open Quantum Materials Database"}, "values": {"unscreened_plasma_energy_of_free_electrons_eV": null, "polarisation_of_plasmon_and_onset": "none, as they are those of the mean ε", "lowest_plasmon_eV": null, "interband_onset_eV": null, "reflectance_percent": {"450 nm": 31, "550 nm": 32, "633 nm": 29, "650 nm": 29}, "permittivity_at_633_nm": {"ε1": 8.3, "ε2": 5.3}, "interband_ε2": {"0.5 eV": 3.2, "0.75 eV": 2.9, "1 eV": 1.1, "1.25 eV": 1.1, "1.5 eV": 3.8, "2 eV": 5.4, "3 eV": 6.0, "5 eV": 3.4}, "colour_CIELAB": {"L*": 63, "a*": -3, "b*": 2, "C*": 4}, "sunlight_absorbed_by_an_opaque_piece_percent": 71, "daylight_through_a_10_nm_film_percent": 49, "width_of_hyperbolic_range_eV": 0.0, "absorption_of_a_small_sphere_in_water_um2_per_um3": {"400 to 700 nm": 13, "700 to 1350 nm": 1.7}, "mean_interband_ε2_from_800_to_2500_nm": 2.3}, "ground_state": {"method": "r²SCAN+rVV10", "program": "dft", "energy_above_hull_meV_per_atom": 6, "magnetic_order": "none"}, "notes_on_the_results": {"notes": ["In this method it is a semimetal, whose few free carriers depend on how the Fermi level is smeared. Their plasma energy comes out about 0.3 eV, which is too rough to count as a value, and the plasmon gets none either.", "Up to 8 eV, the mean ε₂ of the transitions between bands has 5 peaks, of which the lowest in energy and the most prominent are 3.8 at 0.6 eV, 8.1 at 1.7 eV, 8.2 at 2.5 eV and 5.4 at 4.6 eV. It is already over 1 at 0.3 eV, the lowest energy that is looked at, so no onset is given. But it falls under 1 higher up. Counting only energies below 5 eV, it stays there longest from 1.04 eV, and that stretch ends at 1.23 eV.", "At 633 nm, depending on the polarisation, the reflectance runs from 25 to 35%, a contrast of 9 points by the unrounded values.", "Between 0.5 and 5 eV, a small sphere of it in water absorbs with its most prominent peak at 4.04 eV, where its cross-section for each volume is 40 μm² per μm³ and ε is 0.09 + 5.7i for the polarisation that absorbs most. By 5 eV that cross-section has risen further, to 48. The sphere's plasmon needs ε₁ near −3.5 and a small ε₂.", "From 4.68 eV to 5.45 eV, ε₁ is negative for one polarisation and positive for another. But to count as hyperbolic it has to be larger in size than ε₂ in both, and no such range is 0.05 eV wide. Within that stretch it comes nearest at 4.88 eV, where ε is −1.6 + 5.2i along b and 3.5 + 2.9i nearly perpendicular to the bc plane.", "The remaining notes are on the crystal's structure and ground state.", "The ground state's bands, in r²SCAN+rVV10, touch or overlap only slightly, and that functional can close a real gap.", "Spin–orbit coupling takes the ground state's density of states at the Fermi level from 0.18 to 0.00 per eV per atom."]}, "run_times": {"this_property": ["r²SCAN+rVV10 single point with independent-particle optics (8 atoms, 256 k-points, 64-point k-mesh for the optics, 128 bands, k·p interpolation between the k-points): 28 s on 16 vCPUs (Intel Xeon)."]}}